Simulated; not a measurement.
{"formula": "Cs3AgF5", "space_group": "P4/mbm", "property": "a calculation that gave no result", "of": {"calculation": "magnetocrystalline anisotropy", "settings": {"functional": "r2SCAN", "self-consistent": true}}, "method": {"name": "magnetocrystalline anisotropy, for the crystal as relaxed in r²SCAN", "program": "dft"}, "notes": ["The remaining notes are on the crystal's structure and ground state.", "r²SCAN can choose the wrong magnetic order, or give one to a crystal that really has none."], "caution": "The crystal's structure or ground state is in some doubt; see the notes after the results.", "structure": {"cell": {"a": 7.82, "c": 6.872}, "sites": [["Cs", "2a", 0, 0, 0], ["Cs", "4h", 0.1732, 0.6732, 0.5], ["Ag", "2d", 0, 0.5, 0], ["F", "2b", 0, 0, 0.5], ["F", "8k", 0.3644, 0.8644, 0.2056]], "relaxed_in": "r²SCAN", "starting_structure": "a calculated one from the Alexandria database"}, "ground_state": {"method": "r²SCAN", "program": "dft", "energy_above_hull_meV_per_atom": 41, "magnetic_order": "ferromagnetic", "kind_of_order_is_decided_in_this_method": false}, "notes_on_the_results": {"notes": ["The anisotropy is not settled, since in a self-consistent run the spins cant by 43°, so that the order is no longer collinear. The finest k-mesh has 36 points, with a smearing of 0.05 eV.", "The remaining notes are on the crystal's structure and ground state.", "The magnetic order is undecided, since the lowest states are too close to rank with confidence.", "Without a U, the gap in r²SCAN of a compound with moments on an open d shell can be several times too narrow."]}, "run_times": {"this_calculation": ["r²SCAN single point with force-theorem magnetic anisotropy (18 atoms, 36 k-points, spin-polarised): 2.4 min on 4 vCPUs (Intel Xeon).", "pymatgen, Ewald sums of magnetic dipoles: 1 s on 4 vCPUs (AMD EPYC).", "r²SCAN single point with force-theorem magnetic anisotropy, stopped by an error (18 atoms, 36 k-points, 288-point k-mesh for the non-self-consistent bands, spin-polarised): 1.8 min on 16 vCPUs (Intel Xeon).", "r²SCAN single point (18 atoms, 36 k-points, spin-polarised): 59 s on 4 vCPUs (Intel Xeon).", "r²SCAN+SOC single point, 4 runs (18 atoms, 36 k-points): 2.0 to 34 min each on 16 vCPUs (Intel Xeon), summing to 42 min.", "Together these used 12 vCPU-hours."]}}